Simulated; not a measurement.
{"formula": "Ga4AlSb5", "space_group": "R3m", "property": "point defect", "of": {"defect": "Mn on Ga's site", "site": ["Ga", "3a", 0, 0, 0.2004]}, "method": {"name": "r²SCAN+rVV10 supercell at one k-point, searched from several starting structures in PBEsol, corrected for its size, and set against HSE06's band edges", "program": "VASP 6.6.1, with our DFT code for the band edges and the permittivity, and pydefect 0.10.1 for the correction", "known_error": "Twenty-nine levels of Ti to Cu, nearly all in tetrahedral semiconductors, were 0.2 eV from measured ones on average, but both in gaps of over 3.5 eV were 0.8 too high; formation energies were 0.5 eV off for Schottky and Frenkel pairs, nearly all in halides, and a like calculation of neutral oxygen vacancies was 0.8 eV off."}, "notes": ["Charges from +4 to −4 were calculated, in a supercell of 70 atoms whose images lie 11.4 Å apart. There, at one mean-value k-point, away from Γ, VASP relaxed 53 defect structures with PBEsol, and then, with r²SCAN+rVV10, the best at each charge that the defect held. A relaxation stops, often at its first step in the second functional, once it is predicted to gain under 4 meV more in the first or 8 meV in the second, and that gain is counted. One that runs out of steps may have up to 50 meV left. The size correction (after Kumagai and Oba) uses a static permittivity of 15.0 to 15.2 by axis. Of three sites it is on the one that is lowest at a charge of +4, by 0.03 and 0.07 eV in PBEsol. Its other charges were started only there, and on another site its levels may differ. Of the four sites that Ga has, only three were calculated.", "Where Mn has a partly filled d or f shell, its levels are less sure, since r²SCAN misplaces such a shell.", "Only the nearest neighbours are listed, so longer bonds may be left out.", "The remaining notes are on the crystal's structure and ground state.", "Without spin–orbit coupling, a narrow gap in r²SCAN+rVV10 of a compound of Sb, Te, Hg or Tl can be too wide as well as too narrow.", "With spin–orbit coupling a gap in r²SCAN+rVV10 is usually too narrow, so it needn't be nearer the real one than the gap without."], "caution": "Some of these results are doubtful; see the notes after them.", "values": {"host_band_gap_eV": 0.96, "stable_charges": [0, -1], "transition_levels": [{"charges": "0/-1", "above_valence_band_eV": 0.02, "below_conduction_band_eV": 0.94}], "formation_energy_with_fermi_level_at_valence_band_top_eV": {"0": 1.12, "-1": 1.14}, "formation_energy_with_fermi_level_in_mid_gap_eV": 0.65, "growth_for_these_energies": {"favours_the_defect": "most", "chemical_potentials_from_elements_at_0_K_eV": {"Mn": -0.33, "Ga": -0.26}, "in_equilibrium_with": ["solid GaSb from the Materials Project", "solid MnSb from the Materials Project"]}, "unpaired_electrons": {"0": 4, "-1": 5}}, "structure": {"cell": {"a": 4.325, "c": 52.961}, "sites": [["Ga", "3a", 0, 0, 0], ["Ga", "3a", 0, 0, 0.2004], ["Ga", "3a", 0, 0, 0.3998], ["Ga", "3a", 0, 0, 0.6002], ["Al", "3a", 0, 0, 0.8], ["Sb", "3a", 0, 0, 0.0499], ["Sb", "3a", 0, 0, 0.2503], ["Sb", "3a", 0, 0, 0.4498], ["Sb", "3a", 0, 0, 0.6501], ["Sb", "3a", 0, 0, 0.8504]], "relaxed_in": "r²SCAN+rVV10", "starting_structure": "a guess, made by putting other elements into another crystal's structure, and relaxing or resizing it with learned potentials"}, "ground_state": {"method": "r²SCAN+rVV10", "program": "our DFT code", "energy_above_hull_meV_per_atom": 1, "magnetic_order": "none"}, "notes_on_the_results": {"notes": ["Aligned by the mean electrostatic potential, HSE06's valence-band top lies 0.15 eV below r²SCAN+rVV10's, and its conduction-band bottom 0.21 eV above r²SCAN+rVV10's, whose gap is 0.60 eV with the supercell's settings. These values leave out spin–orbit coupling, which narrows the ground state's gap by 0.21 eV. Unless it is said below, a deep level stays put while those edges move, so its depth changes by that edge's shift.", "At a charge of 0 the hole has a wide orbital made of the band's own states, so that hole's energy is counted from the valence-band top, and moves with it from r²SCAN to HSE06.", "At a charge of 0, with four unpaired electrons and 89% of the atoms' spin on one Mn, it has 4 Sb at 2.67 Å, where Ga had 4 Sb at 2.65 Å. At a charge of −1, with five unpaired electrons and 94% of the atoms' spin on one Mn, it has 4 Sb at 2.68 Å, where Ga had 4 Sb at 2.65 Å.", "With the Fermi level at the valence-band top, the formation energy is 1.53 eV at a charge of +1. By these runs that charge is never stable, and in a larger cell the defect may not keep it.", "Elemental Mn is taken as antiferromagnetic, body-centred cubic δ-Mn. That came out below α-Mn, the real form at room temperature, in the collinear magnetic orders that we calculated."]}, "run_times": {"this_property": ["Our DFT code, r²SCAN single point, 2 runs (10 atoms): 9 s (49 k-points) and 15 s (169 k-points) on 4 vCPUs (AMD EPYC).", "Our DFT code, r²SCAN single point with band energies, 3 runs (10 atoms, 100 k-points): from 14 s (bands at 7 k-points) to 27 s (bands at 55 k-points) on 4 vCPUs (AMD EPYC), summing to 57 s.", "Our DFT code, HSE06 single point with band energies (10 atoms, 64 k-points, bands at 2 k-points): 2.0 min on 16 vCPUs (AMD EPYC).", "Our DFT code, r²SCAN DFPT Γ-point phonons, permittivity and Born charges with their ground state (10 atoms, 169 k-points, further k-points of its own for the field's response): 4.4 min on 16 vCPUs (AMD EPYC).", "pydefect, finite-size charge corrections, 56 runs: 2 to 4 s each on 4 vCPUs, summing to 2.5 min.", "Its runs, timed or not, include those on the perfect crystal, and any on an element, but not those behind its hull of competing phases."]}}